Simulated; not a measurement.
{"formula": "C9H10AsNO4", "space_group": "P-1", "property": "relaxed structure and formation energy", "method": {"name": "r²SCAN+rVV10", "program": "dft", "known_error": "On molecular and organic crystals with hydrogen in our tests, none with a Hubbard U, it put 14 formation energies 0.1 eV per atom below their measured enthalpies, and made volumes 5% too small, on average. Its competing phases and elements may have used any of our builds. Put on one zero, their energies agreed within 0.13 meV per atom in nine of ten, but about one magnetic run in fifty ended in another state."}, "notes": ["The hull is built from a list of measured and predicted phases of these elements, in the same method. Most of those were relaxed by a learned potential and then loosely by DFT, which in a few left the potential's cell as it was.", "The formation energy leaves out zero-point energy, which matters with so much hydrogen, and in our tests those of compounds rich in N–H bonds lay 0.06 to 0.19 eV per atom below their measured enthalpies.", "The cohesive energy is relative to free atoms, and not to free molecules.", "An organic compound can lie far above the hull and still keep, since its bonds change only over high barriers.", "The groups are judged by their atoms' distances, and leave out bonds to metals.", "A label such as C1 counts that element's sites, in the structure's order.", "Our list of phases has no other structure of this formula, so none was compared.", "In a crystal of molecules, the gap in r²SCAN+rVV10 was typically 35 to 45% narrower than by G₀W₀ in our tests."], "structure": {"cell": {"a": 7.976, "b": 8.021, "c": 8.256, "alpha": 96.97, "beta": 100.37, "gamma": 108.9}, "sites": [["C", "2i", 0.0108, 0.1678, 0.3573], ["C", "2i", 0.0293, 0.0011, 0.744], ["C", "2i", 0.0971, 0.8239, 0.0742], ["C", "2i", 0.1166, 0.794, 0.5648], ["C", "2i", 0.2029, 0.1302, 0.7648], ["C", "2i", 0.2727, 0.8397, 0.0318], ["C", "2i", 0.2878, 0.9235, 0.586], ["C", "2i", 0.2926, 0.709, 0.93], ["C", "2i", 0.3289, 0.0908, 0.6853], ["H", "2i", 0.0823, 0.6643, 0.4857], ["H", "2i", 0.1355, 0.4615, 0.1611], ["H", "2i", 0.1797, 0.585, 0.8735], ["H", "2i", 0.2323, 0.0685, 0.2255], ["H", "2i", 0.2359, 0.2615, 0.8391], ["H", "2i", 0.3866, 0.8916, 0.5259], ["H", "2i", 0.3871, 0.9629, 0.0894], ["H", "2i", 0.4122, 0.5676, 0.6213], ["H", "2i", 0.423, 0.7218, 0.9011], ["H", "2i", 0.461, 0.1948, 0.7016], ["As", "2i", 0.2345, 0.3604, 0.3872], ["O", "2i", 0.0457, 0.3064, 0.9849], ["O", "2i", 0.1993, 0.5231, 0.2788], ["O", "2i", 0.2856, 0.4698, 0.5905], ["O", "2i", 0.3956, 0.2912, 0.3336], ["N", "2i", 0.107, 0.9682, 0.1857]], "relaxed_in": "r²SCAN+rVV10", "before_relaxation": {"source": "a measured one from the Crystallography Open Database", "space_group": "P-1", "cell": {"a": 8.209, "b": 8.313, "c": 8.526, "alpha": 99.43, "beta": 97.77, "gamma": 111.39}, "sites": [["C", "2i", 0.0138, 0.1684, 0.3569], ["C", "2i", 0.0273, 0.0015, 0.7401], ["C", "2i", 0.0941, 0.8275, 0.076], ["C", "2i", 0.1141, 0.7977, 0.5676], ["C", "2i", 0.1969, 0.131, 0.7571], ["C", "2i", 0.269, 0.8404, 0.0366], ["C", "2i", 0.2806, 0.9262, 0.5864], ["C", "2i", 0.2838, 0.7124, 0.9332], ["C", "2i", 0.3219, 0.0937, 0.6823], ["H", "2i", 0.0855, 0.6854, 0.5032], ["H", "2i", 0.1471, 0.4397, 0.1629], ["H", "2i", 0.183, 0.6101, 0.8824], ["H", "2i", 0.2159, 0.0665, 0.2211], ["H", "2i", 0.2267, 0.2444, 0.8197], ["H", "2i", 0.3654, 0.9021, 0.5358], ["H", "2i", 0.3711, 0.9419, 0.0865], ["H", "2i", 0.3751, 0.5699, 0.6097], ["H", "2i", 0.395, 0.7245, 0.9111], ["H", "2i", 0.4355, 0.182, 0.6961], ["As", "2i", 0.2357, 0.3619, 0.3849], ["O", "2i", 0.0461, 0.2986, 0.9857], ["O", "2i", 0.2054, 0.5123, 0.2801], ["O", "2i", 0.2825, 0.4761, 0.5795], ["O", "2i", 0.3923, 0.2978, 0.3343], ["N", "2i", 0.1084, 0.9681, 0.1902]]}}, "values": {"formation_energy_eV_per_atom": -0.335, "energy_above_hull_meV_per_atom": 225, "cohesive_energy_eV_per_atom": 4.82, "band_gap_eV": 3.21, "gap_is_direct": false, "least_direct_gap_eV": 3.22, "density_g_per_cm3": 1.87, "volume_Å3_per_atom": 9.65, "magnetic_order": "none", "covalent_groups_of_non_metals_per_formula_unit": {"C9H10AsNO4": 1}, "dimensions_of_bonding": 0, "is_polar": false, "nearest_neighbours_Å": {"H–O": 0.99, "H–N": 1.03, "C–H": 1.08, "C–O": 1.24, "C–C": 1.33, "C–N": 1.36, "As–O": 1.66}, "neighbours": {"C1": "2 C at 1.39 and 1.41 Å (121° apart) and 1 As at 1.90 Å", "C2": "1 N at 1.39 Å and 2 C at 1.40 and 1.41 Å", "C3": "1 O at 1.24 Å, 1 N at 1.36 Å and 1 C at 1.47 Å", "C4, C5, C6, C7 and C9": "1 H at 1.08 to 1.09 Å and 2 C at 1.33 to 1.47 Å (C–C–C 119 to 122°)", "C8": "2 H at 1.08 Å (117° apart) and 1 C at 1.33 Å", "H1, H3, H5, H6, H7, H9 and H10": "1 C at 1.08 to 1.09 Å", "H2 and H8": "1 O at 0.99 to 1.02 Å, facing 1 O at 1.53 to 1.67 Å (O–H···O 162 to 178°)", "H4": "1 N at 1.03 Å, facing 1 O at 1.84 Å (N–H···O 156°)", "As": "3 O (1 at 1.66, 1 at 1.71 and 1 at 1.74 Å) and 1 C at 1.90 Å", "O1": "1 C at 1.24 Å", "O2 and O3": "1 H at 0.99 to 1.02 Å and 1 As at 1.71 to 1.74 Å", "O4": "1 H at 1.53 Å (bonded to another atom) and 1 As at 1.66 Å", "N": "1 H at 1.03 Å and 2 C at 1.36 and 1.39 Å (C–N–C 129°)"}, "lowest_mixture_of_other_formulas": [{"formula": "C", "share_of_atoms": 0.35}, {"formula": "H2O", "space_group": "R-3", "share_of_atoms": 0.3, "formation_energy_eV_per_atom": -1.067, "structure_is_from": "the Materials Project"}, {"formula": "(NH4)2CO3·H2O", "space_group": "Pnma", "share_of_atoms": 0.17, "formation_energy_eV_per_atom": -0.855, "structure_is_from": "OQMD"}, {"formula": "NH3·H2O", "space_group": "Pbca", "share_of_atoms": 0.14, "formation_energy_eV_per_atom": -0.675}, {"formula": "As", "share_of_atoms": 0.04}], "energy_above_that_mixture_meV_per_atom": 225}, "measured": ["Measured at an unlisted temperature: a = 8.209 Å, b = 8.313 Å, c = 8.526 Å, α = 99.43°, β = 97.77° and γ = 111.39° (Herrera et al., Acta Crystallographica E, 2005; COD 2207543). The relaxed volume is 7.7% smaller. In the measured cell, the relaxed fractional coordinates put every atom but H within 0.12 Å of its measured place, and every H within 0.32 Å. A measured place of H is often rough, above all where it was found with X-rays, which hardly see H and put it too near the atom that it is bonded to."], "notes_on_the_results": {"notes": ["DFT reaches this structure both by itself and after a learned potential has taken the relaxation's first steps. No distortion of lower symmetry was looked for, except any that an order of spins or orbitals brings, so the crystal may be unstable against one.", "Its volume ends 8% smaller than in the measured structure from which it began. The calculation leaves out thermal and zero-point expansion.", "The strongest bonds, judged by their lengths, form separate C₉H₁₀AsO₄N groups, and the shortest contact between those is H–O at 1.53 Å. Between atoms other than H it is O–O at 2.55 Å.", "The formation energy is relative to graphite, H₂ molecules, grey As, O₂ molecules and N₂ molecules.", "No moments survive from a start with parallel spins.", "The band gap is indirect, from the zone-boundary point k = (−0.5, 0.5, 0.5) to the zone-boundary point k = (0, 0.5, −0.5). The least direct gap lies at the zone-boundary point k = (0, 0.5, −0.5). Here k is in the reciprocal axes of the conventional cell."]}, "run_times": {"relaxation_and_ground_state": ["The learned potential PET-MAD, first guess at the structure, which DFT may not use (50 atoms): 30 s on 4 vCPUs (AMD EPYC).", "r²SCAN+rVV10 single point, 2 runs (50 atoms, 3×3×3 k-mesh, spin-polarised): 14 s each on 16 vCPUs (AMD EPYC).", "r²SCAN+rVV10 relaxation, 5 runs (50 atoms): from 7 s (3×3×3 k-mesh, 2 steps) to 31 s (3×3×3 k-mesh, 16 steps) on 16 vCPUs (AMD EPYC), summing to 89 s.", "r²SCAN+rVV10 single point with band energies, 3 runs (50 atoms, 3×3×3 k-mesh): from 10 s (bands at 15 k-points) to 23 s (bands at 108 k-points) on 16 vCPUs (AMD EPYC), summing to 47 s.", "Together these used 46 vCPU-minutes."]}}